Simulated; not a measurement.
{"formula": "K2MgAu4S4", "space_group": "Ibam", "property": "electric field gradients and quadrupole couplings", "method": {"name": "r²SCAN", "program": "dft", "known_error": "These runs use's own PAW data, which differ from the ground state's."}, "notes": ["The gradients are for atoms at rest. Vzz is the tensor's principal value of largest size. A coupling is the size of eQVzz/h, for the isotope's tabulated quadrupole moment Q (Stone, IAEA, INDC(NDS)-0833, 2021). A site's number counts its element's sites in the structure's order.", "Spin–orbit coupling is left out, which can move the gradients at and beside Au. In our tests it moved some heavy elements' by next to nothing, and Bi's in Bi₂Se₃ by over half.", "The remaining notes are on the crystal's structure and ground state.", "The gap in r²SCAN is typically 20 to 30% too narrow, by our tests.", "With spin–orbit coupling a gap in r²SCAN is usually too narrow, so it needn't be nearer the real one than the gap without."], "caution": "Some of these results are doubtful; see the notes after them.", "structure": {"cell": {"a": 6.875, "b": 10.805, "c": 14.57}, "sites": [["K", "8j", 0.1714, 0.1558, 0], ["Mg", "4a", 0, 0, 0.25], ["Au", "8e", 0.25, 0.25, 0.25], ["Au", "8i", 0, 0.5, 0.1393], ["S", "16k", 0.2088, 0.108, 0.367]], "relaxed_in": "r²SCAN", "starting_structure": "a guess, made by putting other elements into another crystal's structure, and relaxing or resizing it with learned potentials"}, "values": {"sites": {"K": {"Vzz_1e21_V_per_m2": 0.7, "asymmetry": 0.55, "isotope": "39K", "quadrupole_coupling_size_MHz": 1.02, "highest_NQR_line_MHz": 0.534}, "Mg": {"Vzz_1e21_V_per_m2": -1.27, "asymmetry": 0.92, "isotope": "25Mg", "quadrupole_coupling_size_MHz": 6.09, "highest_NQR_line_MHz": 1.63}, "Au1": {"Vzz_1e21_V_per_m2": -53.7, "asymmetry": 0.12, "Vzz_axis": "towards a neighbouring S", "isotope": "197Au", "quadrupole_coupling_size_MHz": 710, "highest_NQR_line_MHz": 356}, "Au2": {"Vzz_1e21_V_per_m2": -52.4, "asymmetry": 0.09, "Vzz_axis": "towards a neighbouring S", "isotope": "197Au", "quadrupole_coupling_size_MHz": 693, "highest_NQR_line_MHz": 347}, "S": {"Vzz_1e21_V_per_m2": -8.5, "asymmetry": 0.87, "isotope": "33S", "quadrupole_coupling_size_MHz": 14.3, "highest_NQR_line_MHz": 7.97}}}, "ground_state": {"method": "r²SCAN", "program": "dft", "energy_above_hull_meV_per_atom": 0, "magnetic_order": "none"}, "notes_on_the_results": {"notes": ["By Löwdin's projections in the DFT code, Au1's d orbitals hold 9.70 electrons, and dxy + dx²−y² − (dxz + dyz)/2 − dz² is +0.24, with z along the axis of Vzz; Au2's d orbitals hold 9.70 electrons, and dxy + dx²−y² − (dxz + dyz)/2 − dz² is +0.25, with z along the axis of Vzz. These counts move charge from anions to cations, so they compare only between sites with like neighbours, and to about 0.03 electron. A positive imbalance makes Vzz more positive, but uneven p orbitals, which aren't counted, often outweigh it.", "The gradient at Au1 and Au2 is less sure than the known error says. Those of linear gold(I) were 11 to 38% too small, and those of square-planar gold(III) up to 1.9 mm/s off, most of all where the measured one is near zero.", "Where the asymmetry is near 1, Vzz's sign and axis say little."]}, "run_times": {"this_property": ["r²SCAN single point with electric field gradients (22 atoms, 80 k-points): 55 s on 4 vCPUs (Intel Xeon).", "r²SCAN single point (22 atoms, 80 k-points): 15 s on 16 vCPUs (Intel Xeon).", "Together these used 7.7 vCPU-minutes."]}}